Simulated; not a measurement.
{"formula": "Ag4MgO6", "space_group": "R-3m", "property": "lattice thermal conductivity", "of": {"temperature_K": 300}, "method": {"name": "harmonic phonons by finite displacements in r²SCAN", "program": "Our DFT code for the forces and phonopy 4.13 for the interpolation, with our own scripts for the force constants and sums", "known_error": "In our tests of r²SCAN, 11 of 136 crystals with a measured structure had an imaginary mode, and in 7 crystals whose lowest mode was at 20i to 73i cm⁻¹, VASP's lay within 9 cm⁻¹ of it."}, "caution": "Some of these results are doubtful; see the notes after them.", "structure": {"cell": {"a": 6.737, "c": 13.396}, "sites": [["Ag", "3a", 0, 0, 0], ["Ag", "9e", 0.5, 0, 0], ["Mg", "3b", 0, 0, 0.5], ["O", "18h", 0.1371, 0.8629, 0.6004]], "relaxed_in": "r²SCAN", "starting_structure": "a calculated one from the Materials Project"}, "values": {"conductivity_W_per_m_K": null}, "ground_state": {"method": "r²SCAN", "program": "our DFT code", "energy_above_hull_meV_per_atom": 88, "magnetic_order": "none"}, "notes_on_the_results": {"notes": ["No conductivity was calculated, since the Boltzmann equation needs every phonon to be real.", "With so small a gap the electrons are smeared by 0.15 eV, as a metal's are, which can put some of them across it.", "There are imaginary modes at 4 of the 4 wavevectors that were calculated. The lowest calculated mode is 22i cm⁻¹ at Γ. It has 95% of its kinetic energy on Ag, and moves the atoms mostly along c. Ag moves furthest. So the crystal would probably distort at 0 K, unless zero-point motion prevents it. Heat can make such a structure stable, which harmonic phonons can't show.", "The remaining notes are on the crystal's structure and ground state.", "In r²SCAN, a gap as narrow as this crystal's is often half the real one, or less."]}, "run_times": {"this_property": ["Our DFT code, r²SCAN single point (11 atoms, 400 k-points): 17 s on 4 vCPUs (Intel Xeon).", "Our DFT code, r²SCAN single point, 77 runs: from 13 s (11 atoms, 10×10×10 k-mesh) to 4.1 min (22 atoms, 500 k-points) on 16 vCPUs, summing to 2.2 h.", "phonopy, phonon spectrum and thermal properties from given force constants (11 atoms): 2 s on 4 vCPUs (AMD EPYC).", "phonopy, phonon density of states from given force constants (11 atoms): 3 s on 4 vCPUs (AMD EPYC).", "Together these used 35 vCPU-hours."]}}